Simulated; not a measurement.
{"formula": "YRu4Sn6", "space_group": "I-42m", "property": "Mössbauer parameters", "of": {"nucleus": "119Sn"}, "method": {"name": "r²SCAN", "program": "dft", "known_error": "In our tests its isomer shifts missed 27 measured ones by 0.12 mm/s on average, and its splittings were typically a quarter off, and too large for tin(II)."}, "notes": ["The parameters are for atoms at rest. Velocities are for the γ ray of 23.87 keV. The splitting has the sign of eQVzz, for the excited level's tabulated quadrupole moment Q of −132 mb (Stone, IAEA, INDC(NDS)-0833, 2021). A site's number counts its element's sites in the structure's order.", "The isomer shift is against CaSnO₃ or SnO₂, from the density at the nucleus by a straight line that is fitted to the measured shifts of 27 sites. How well it ranks similar crystals hasn't been tested.", "Spin–orbit coupling is left out, which can move the gradients at and beside Sn. In our tests it moved some heavy elements' by next to nothing, and Bi's in Bi₂Se₃ by over half.", "Where the asymmetry is near 1, the signs and Vzz's axis say little."], "structure": {"cell": {"a": 6.866, "c": 9.802}, "sites": [["Y", "2a", 0, 0, 0], ["Ru", "8i", 0.1743, 0.1743, 0.4227], ["Sn", "4c", 0, 0.5, 0], ["Sn", "8i", 0.1743, 0.1743, 0.7063]], "relaxed_in": "r²SCAN", "starting_structure": "a calculated one from the Materials Project"}, "values": {"sites": {"Sn1": {"isomer_shift_mm_per_s": 1.79, "quadrupole_splitting_mm_per_s": -2.13, "Vzz_1e21_V_per_m2": 23.2, "asymmetry": 0.82, "Vzz_axis": "along c"}, "Sn2": {"isomer_shift_mm_per_s": 1.91, "quadrupole_splitting_mm_per_s": 2.22, "Vzz_1e21_V_per_m2": -26.8, "asymmetry": 0.03, "Vzz_axis": "towards a neighbouring Ru"}}, "mean_isomer_shift_mm_per_s": 1.87}, "ground_state": {"method": "r²SCAN", "program": "dft", "energy_above_hull_meV_per_atom": 0, "magnetic_order": "none"}, "notes_on_the_results": {"notes": ["By Löwdin's projections, Sn1's valence shell holds 1.35 s and 2.60 p electrons, of which the p orbital along the axis of Vzz holds 0.71 electrons, and the two across it 0.94 each on average; Sn2's valence shell holds 1.40 s and 2.57 p electrons, of which the p orbital along the axis of Vzz holds 1.01 electrons, and the two across it 0.78 each on average. These counts move charge from anions to cations, so they compare only between sites with like neighbours, and to about 0.03 electron. In our tests such counts followed large changes of a gradient, but not always those of about 10%. In a few test crystals an s electron was worth about +3.6 mm/s of shift, and a p electron −0.4."]}, "run_times": {"this_property": ["r²SCAN single point with electric field gradients (11 atoms, 800 k-points): 13 s on 16 vCPUs (AMD EPYC).", "r²SCAN single point with electric field gradients (11 atoms, 7×7×7 k-mesh): 24 s on 4 vCPUs (AMD EPYC).", "r²SCAN single point (11 atoms, 7×7×7 k-mesh): 34 s on 4 vCPUs (AMD EPYC).", "Together these used 7.3 vCPU-minutes."]}}